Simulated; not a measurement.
{"formula": "Sr2Zr3O8", "space_group": "C2/m", "property": "Seebeck coefficient against doping and temperature", "of": {"carriers": "electrons"}, "method": {"name": "Boltzmann equation at a constant relaxation time, on HSE06's bands with spin–orbit coupling, as our own script fitted them to its levels and r²SCAN's", "program": "The DFT code and BoltzTraP2 26.3.1", "known_error": "In our only tests with gaps over 1 eV in r²SCAN, on three oxides and TiCoSb, whose gaps reach 2.2 eV, it fell short of all 14 measured coefficients, typically by a third."}, "notes": ["BoltzTraP2 interpolated the bands from 193 k-points that symmetry leaves distinct, and misses further points near the edges by about 2 meV.", "Each mass is that of one parabolic band with as many electrons and the same conductivity or Seebeck coefficient.", "The values without an axis are for grains of all orientations side by side. In so low a symmetry the axes are the conductivity's principal ones, which are found anew at each doping and temperature.", "While one sign of carrier conducts, the coefficient depends on how the relaxation time changes with energy, and not on its length. The second set of values has scattering in proportion to the density of states, which in doped crystals missed measurements by more, nearly always falling short, and sometimes had the wrong sign.", "Doping only moves the Fermi level in the static crystal's bands, which is crude at 10²¹ per cm³. Phonon drag and polarons are left out, and whether the crystal can be so doped or so heated isn't calculated.", "The remaining notes are on the crystal's structure and ground state.", "The gap in r²SCAN is typically 20 to 30% too narrow, by our tests."], "caution": "Some of these results are doubtful; see the notes after them.", "values": {"net_doping_per_cm3": [1e+18, 1e+19, 1e+20, 1e+21], "seebeck_coefficient_microvolt_per_K": {"300 K": [-540, -344, -161, -51], "600 K": [-638, -441, -249, -101], "900 K": [-702, -504, -310, -143]}, "seebeck_coefficient_with_scattering_by_density_of_states_microvolt_per_K": {"300 K": [-486, -291, -116, -13], "600 K": [-574, -377, -186, -38], "900 K": [-628, -430, -236, -71]}, "seebeck_coefficient_by_axis_microvolt_per_K": {"best conducting": {"300 K": [-540, -344, -161, -42], "600 K": [-632, -434, -242, -79], "900 K": [-684, -486, -290, -114]}, "second": {"300 K": [-548, -352, -169, -67], "600 K": [-659, -462, -271, -132], "900 K": [-736, -538, -344, -176]}, "third": {"300 K": [-525, -328, -143, -30], "600 K": [-608, -410, -217, -77], "900 K": [-666, -468, -273, -112]}}, "conductivity_over_relaxation_time_1e18_per_ohm_m_s": {"300 K": [0.022, 0.22, 2.2, 19], "600 K": [0.021, 0.21, 2.1, 18], "900 K": [0.019, 0.19, 1.9, 16]}, "conductivity_over_relaxation_time_by_axis_1e18_per_ohm_m_s": {"best conducting": {"300 K": [0.037, 0.37, 3.7, 30], "600 K": [0.034, 0.34, 3.4, 26], "900 K": [0.029, 0.29, 2.9, 23]}, "second": {"300 K": [0.02, 0.2, 2.1, 21], "600 K": [0.021, 0.21, 2.1, 22], "900 K": [0.022, 0.22, 2.2, 23]}, "third": {"300 K": [0.0095, 0.095, 0.88, 4.2], "600 K": [0.0074, 0.074, 0.69, 4.2], "900 K": [0.0058, 0.057, 0.55, 3.8]}}, "fermi_level_above_the_conduction_band_bottom_eV": {"300 K": [-0.1, -0.04, 0.04, 0.22], "600 K": [-0.25, -0.13, 0.0, 0.2], "900 K": [-0.43, -0.25, -0.07, 0.17]}, "conductivity_mass_in_electron_masses": {"300 K": [1.3, 1.3, 1.3, 1.5], "600 K": [1.3, 1.3, 1.4, 1.6], "900 K": [1.5, 1.5, 1.5, 1.7]}, "seebeck_mass_in_electron_masses": {"300 K": [1.4, 1.4, 1.5, 1.7], "600 K": [1.5, 1.5, 1.6, 1.8], "900 K": [1.7, 1.7, 1.7, 1.9]}, "highest_power_factor_over_relaxation_time_1e10_W_per_m_K2_s": {"300 K": 5.9, "600 K": 18, "900 K": 33}, "doping_at_that_power_factor_per_cm3": {"300 K": 2e+20, "600 K": 9e+20, "900 K": 1e+21}, "seebeck_coefficient_at_that_power_factor_microvolt_per_K": {"300 K": -128, "600 K": -106, "900 K": -143}, "gap_of_these_bands_eV": 5.51}, "structure": {"cell": {"a": 11.857, "b": 6.581, "c": 5.492, "beta": 110.93}, "sites": [["Sr", "4i", 0.2801, 0, 0.842], ["Zr", "2a", 0, 0, 0], ["Zr", "4h", 0, 0.2631, 0.5], ["O", "4i", 0.0966, 0, 0.4079], ["O", "4i", 0.3972, 0, 0.5465], ["O", "8j", 0.1037, 0.2163, 0.8916]], "relaxed_in": "r²SCAN", "starting_structure": "a guess, made by putting other elements into a structure that a learned potential had relaxed, and scaling its cell"}, "ground_state": {"method": "r²SCAN", "program": "dft", "energy_above_hull_meV_per_atom": 62, "magnetic_order": "none"}, "notes_on_the_results": {"notes": ["The bands are r²SCAN's, corrected by a fit to HSE06's own levels at 39 k-points. Near the edges the fit misses a point that is left out of it by about 4 meV, on average.", "The bands have a gap of 5.51 eV, against a gap of 4.43 eV in r²SCAN with spin–orbit coupling.", "Within 0.3 eV of their bottom, the conduction bands have minima at the zone-boundary point k = (0, 0, 0.5) (one valley) and at Γ (one valley, 0.26 eV higher). Here k is in the reciprocal axes of the conventional cell. Valleys with a barrier of under 15 meV between them count as one.", "The highest power factor is sought among the dopings of 10¹⁷ to 10²¹ per cm³ that give the coefficient the carriers' own sign, and leave the Fermi level within 0.5 eV of the gap. At 900 K it is still rising at one of those limits."]}, "run_times": {"this_property": ["r²SCAN+SOC single point with band energies, 4 runs (13 atoms, 48 k-points): from 8 s (bands at 9 k-points) to 30 s (bands at 84 k-points) on 16 vCPUs (AMD EPYC), summing to 86 s.", "Gaussian-process model of a hybrid's correction to the bands, 3 runs: 2 to 3 s each on 4 vCPUs (AMD EPYC), summing to 7 s.", "HSE06+SOC single point with band energies, 2 runs (13 atoms, 24 k-points, light settings): 77 s (bands at 12 k-points) and 84 s (bands at 18 k-points) on 16 vCPUs (AMD EPYC).", "BoltzTraP2, band interpolation and Boltzmann transport (13 atoms, 14 bands, 193 irreducible k-points): 7 s on 4 vCPUs (Intel Xeon).", "BoltzTraP2, band interpolation and search for valleys (13 atoms, 14 bands, 193 irreducible k-points): 3 s on 4 vCPUs (AMD EPYC).", "Together these used 67 vCPU-minutes."]}}